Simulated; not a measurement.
{"material": "AuSn with Fe on 1 of 10 Au sites", "family": "alloyed compounds of solder joints and wire bonds", "design": {"compound": "AuSn", "pad_additive": "Fe", "pad_percent": 10, "solder_additive": "none", "solder_percent": 20}, "formula": "Au9FeSn10", "started_from": "a measured structure of the plain compound (Zeitschrift für Physikalische Chemie, Abteilung B: Chemie der Elementarprozesse, Aufbau der Materie 14, 91, 1931; Crystallography Open Database 1510301)", "space_group_of_that_start": "P6_3/mmc", "method": "r²SCAN, at 0 K, with the cell and atoms relaxed and without spin–orbit coupling", "check_against_measurements": {"summary": "For plain compounds the change of volume passed its check against diffraction, where differences between two missed by 1.6 percentage points (root mean square, 106 crystals), or 2.1 for those of Fe and Co (19). So did an additive's effect on it in alloys without Fe or Co, missing by 0.8 in 10 series. The heat was compared with calorimetry on 52 crystals, and on 11 additions, whose effects it missed by 3.7 kJ for each mole of atoms, against a bar of 2.5, and the energy above rivals is unchecked.", "properties": {"change of volume": {"bar": "missed, with an error in an additive's effect of 1.01 percentage points in alloys with Fe or Co, the only ones that missed, against a bar of 1 and 1.7 for predicting no change", "least_change_taken_as_resolved": "2.2 percentage points"}, "heat of reaction": {"bar": "missed, with an error in a change of 11 kJ for each mole of atoms, against a bar of 8 and 27 for predicting no change", "least_change_taken_as_resolved": "11.1 kJ/mol of atoms"}}}, "warnings": "The compound is in the lowest of the ordered structures that were tried, which isn't always the one that is known, and it may form only when hot or under pressure. Most measured compounds of Cu, Ni, Fe and Co give out more heat than is calculated, so a positive heat needn't mean that one doesn't form. The rivals are the elements and a list of binary compounds, calculated in the same way, with no solid solutions or ternary compounds. Phonons aren't tested.", "volume_change_on_forming_from_the_solid_elements_percent": 1.35, "heat_of_formation_kJ_per_mole_of_atoms": -14.89, "energy_above_its_rivals_kJ_per_mole_of_atoms": 2.47, "rivals_lowest_mixture_by_shares_of_the_atoms": {"Fe": 0.05, "AuSn": 0.8, "AuSn2": 0.15}, "largest_move_of_an_atom_on_relaxing_angstrom": 0.12, "largest_strain_of_the_cells_shape_percent": 0.3, "passes_the_test_of_stability": true, "test_of_stability": "On relaxing, no atom moves by over 0.6 Å and the cell's shape strains by at most 12%. The crystal also lies at most 5 kJ for each mole of atoms above its rivals, or, if the compound without additives already lies above its own rivals, at most 5 kJ more than that.", "volume_cubic_angstrom_per_atom": 22.562, "density_g_per_cm3": 11.097, "structure_before_relaxing": {"cell_angstrom": [[6.994, 0.0, 0.0], [0.0, 7.4666, 0.0], [-0.3513, -3.7333, 8.4865]], "symbols": ["Au", "Au", "Sn", "Sn", "Au", "Au", "Sn", "Sn", "Au", "Au", "Sn", "Sn", "Au", "Au", "Sn", "Sn", "Au", "Fe", "Sn", "Sn"], "fractional_positions": [[0.4, 0.2, 0.4], [0.1, 0.3, 0.6], [0.05, 0.98333, 0.3], [0.75, 0.41667, 0.5], [0.2, 0.6, 0.2], [0.9, 0.7, 0.4], [0.85, 0.38333, 0.1], [0.55, 0.81667, 0.3], [0.6, 0.8, 0.6], [0.3, 0.9, 0.8], [0.25, 0.58333, 0.5], [0.95, 0.01667, 0.7], [0.0, 0.0, 0.0], [0.7, 0.1, 0.2], [0.65, 0.78333, 0.9], [0.35, 0.21667, 0.1], [0.8, 0.4, 0.8], [0.5, 0.5, 0.0], [0.45, 0.18333, 0.7], [0.15, 0.61667, 0.9]]}, "structure_after_relaxing": {"cell_angstrom": [[7.0272, -0.003, 0.0072], [-0.0032, 7.5025, 0.0055], [-0.3426, -3.7448, 8.5561]], "symbols": ["Au", "Au", "Sn", "Sn", "Au", "Au", "Sn", "Sn", "Au", "Au", "Sn", "Sn", "Au", "Au", "Sn", "Sn", "Au", "Fe", "Sn", "Sn"], "fractional_positions": [[0.40168, 0.19325, 0.40219], [0.09093, 0.29775, 0.5985], [0.05713, 0.97874, 0.29665], [0.74638, 0.4217, 0.50474], [0.20824, 0.58885, 0.18981], [0.90907, 0.70225, 0.4015], [0.83869, 0.38978, 0.10258], [0.55525, 0.80493, 0.28866], [0.59832, 0.80675, 0.59781], [0.29411, 0.89576, 0.7944], [0.25362, 0.5783, 0.49526], [0.94287, 0.02126, 0.70335], [0.0, 0.0, 0.0], [0.70589, 0.10424, 0.2056], [0.63997, 0.78348, 0.90634], [0.36003, 0.21652, 0.09366], [0.79176, 0.41115, 0.81019], [0.5, 0.5, 0.0], [0.44475, 0.19507, 0.71134], [0.16131, 0.61022, 0.89742]]}, "additives_sites": "One ordered arrangement, the lowest that the learned potential PET-MAD found on relaxing candidates. It also gave the starting volume.", "moments_from_a_parallel_start_bohr_magnetons": [0.01, 0.0, 0.0, 0.0, 0.02, 0.0, -0.01, -0.01, 0.01, -0.0, 0.0, 0.0, 0.01, -0.0, -0.01, -0.01, 0.02, 2.82, -0.01, -0.01], "unused_percentage": "Where the design's additive is \"none\", nothing is added, and the percentage beside it has no effect.", "run_times": ["search of arrangements with the learned potential PET-MAD (20 atoms): 11 s on 16 vCPUs (Intel Xeon).", "r²SCAN relaxation of the cell, 2 runs (20 atoms): 2,104 to 2,134 s each on 16 vCPUs (Intel Xeon).", "r²SCAN relaxation of the cell, 2 runs (20 atoms): 1,485 to 2,532 s each on 60 vCPUs (Intel Xeon)."]}